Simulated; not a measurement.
{"formula": "KNaGdTaO5", "space_group": "P4/nmm", "property": "effective masses", "method": {"name": "r²SCAN without spin–orbit coupling or phonons, as the bare bands' conductivity masses, averaged over each edge's carriers at 300 K", "program": "The DFT code and BoltzTraP2 26.3.1", "known_error": "We have no test on magnets, whose masses depend strongly on the functional."}, "notes": ["A carrier's mass is the harmonic mean over directions.", "The distance to the next band is the least at one k-point, among the states within 0.1 eV of the edge.", "A density-of-states mass is that of one band with both spins which would hold as many carriers.", "The moments are held in their order, which a real crystal may have lost at 300 K. Another order, even of nearly the same energy, can halve or double a heavy mass.", "Values are capped at 50 mₑ. A heavier mass is only rough, and the interpolation's noise can make it far too light.", "The remaining notes are on the crystal's structure and ground state.", "In a wide-gap oxide of Ti, V, Nb, Ta, Mo or W, the gap in r²SCAN is typically 0 to 15% below the measured edge of absorption, by our tests.", "r²SCAN can choose the wrong magnetic order, or give one to a crystal that really has none."], "caution": "The crystal's structure or ground state is in some doubt; see the notes after the results.", "structure": {"origin_choice": 2, "cell": {"a": 5.666, "c": 8.215}, "sites": [["K", "2a", 0.75, 0.25, 0], ["Na", "2c", 0.25, 0.25, 0.2413], ["Gd", "2b", 0.75, 0.25, 0.5], ["Ta", "2c", 0.25, 0.25, 0.7394], ["O", "2c", 0.25, 0.25, 0.9641], ["O", "8j", 0.018, 0.018, 0.6677]], "relaxed_in": "r²SCAN", "starting_structure": "a calculated one from the Materials Project"}, "values": {"electron_mass_mₑ": 0.92, "electron_masses_by_direction_mₑ": {"in the ab plane": 0.76, "along c": 1.6}, "electron_density_of_states_mass_mₑ": 0.61, "effective_density_of_conduction_states_at_300_K_per_cm3": 1.2e+19, "conduction_bottom_at": "Z", "distance_to_the_next_conduction_band_of_its_spin_eV": 0.69, "distance_to_the_conduction_bottom_of_the_other_spin_eV": 0.18, "hole_mass_mₑ": 1.4, "hole_masses_by_direction_mₑ": {"in the ab plane": 0.94, "along c": "over 50"}, "hole_density_of_states_mass_mₑ": 1.8, "effective_density_of_valence_states_at_300_K_per_cm3": 5.9e+19, "valence_top_at": "Γ", "distance_to_the_next_valence_band_of_its_spin_eV": 0.62, "distance_to_the_valence_top_of_the_other_spin_eV": 0.57}, "ground_state": {"method": "r²SCAN", "program": "dft", "energy_above_hull_meV_per_atom": 0, "magnetic_order": "ferromagnetic", "kind_of_order_is_decided_in_this_method": false}, "notes_on_the_results": {"notes": ["The valence band comes within 0.02 eV of its top at Z too.", "Holes, whose edge lies at Γ: 0.94 mₑ in the ab plane and 27000 along c, with a harmonic mean of 1.40. Their band comes within 0.02 eV of that edge at Z, where the gap counts as direct. Their density-of-states mass, that of one band with both spins which would hold as many carriers as all their valleys do, is 1.77 mₑ. At the edge's own wavevector, the next band of its spin lies 0.68 eV lower. Among the states within 0.1 eV of the edge, that vertical distance falls to about 0.62 eV. The other spin's edge lies about 0.57 eV lower.", "The remaining notes are on the crystal's structure and ground state.", "The magnetic order is undecided, since the lowest states are too close to rank with confidence.", "The gap depends on the order: in r²SCAN and on the same k-points, another state, with opposed spins and no net moment, has a gap that is 0.31 eV wider."]}, "run_times": {"this_property": ["r²SCAN single point with band energies, 5 runs (18 atoms, 150 k-points, spin-polarised): from 14 s (bands at 30 k-points) to 36 s (bands at 320 k-points) on 16 vCPUs (AMD EPYC), summing to 2.2 min.", "r²SCAN single point with band energies (18 atoms, 150 k-points, bands at 1 k-point, spin-polarised): 31 s on 4 vCPUs (AMD EPYC).", "BoltzTraP2, band interpolation and Boltzmann transport (18 atoms, 5 bands, 174 irreducible k-points): 6 s on 4 vCPUs (AMD EPYC).", "Together these used 38 vCPU-minutes."]}}